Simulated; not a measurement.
{"formula": "Rb3AgNi2Cl9", "space_group": "P-3m1", "property": "band gap", "method": {"name": "HSE06, without phonons or spin–orbit coupling", "program": "dft", "known_error": "In our tests HSE06 left no gap in two magnets that are measured to have one of about 1 eV or more."}, "notes": ["The calculation keeps the crystal's symmetry, so it could miss a gap that needs orbitals or charges to order, or atoms to pair.", "The remaining notes are on the crystal's structure and ground state.", "r²SCAN+U can choose the wrong magnetic order, or give one to a crystal that really has none."], "caution": "The crystal's structure or ground state is in some doubt; see the notes after the results.", "values": {"band_gap_eV": 0.0, "sizes_of_the_largest_moments_within_atomic_spheres_μB": {"Ni": 1.62, "Ag": 0.26}}, "structure": {"cell": {"a": 6.985, "c": 8.595}, "sites": [["Rb", "1a", 0, 0, 0], ["Rb", "2d", "1/3", "2/3", 0.3318], ["Ag", "1b", 0, 0, 0.5], ["Ni", "2d", "1/3", "2/3", 0.8383], ["Cl", "3e", 0.5, 0, 0], ["Cl", "6i", 0.1736, 0.8264, 0.6752]], "relaxed_in": "r²SCAN+U (U = 2.4 eV on Ni)", "starting_structure": "a calculated one from the Alexandria database"}, "ground_state": {"method": "r²SCAN+U", "program": "dft", "energy_above_hull_meV_per_atom": 52, "band_gap_eV": 0.0, "magnetic_order": "antiferromagnetic"}, "notes_on_the_results": {"notes": ["The remaining notes are on the crystal's structure and ground state.", "The ground state's Fermi level lies about 0.2 eV below a gap of about 1.8 eV, with 2 holes between them for every 30 atoms.", "The crystal comes out as a metal with its U, which suits insulators: a U favours moments, and an order of charges or orbitals that would open a gap can be missed."]}, "run_times": {"this_property": ["HSE06 single point with band energies, 2 runs (30 atoms, 36 k-points, bands at 5 k-points, spin-polarised): 3.9 to 4.1 min each on 32 vCPUs (Intel Xeon).", "PBEsol+U single point, 2 runs (30 atoms, 9 k-points, spin-polarised): 15 to 23 s each on 4 vCPUs (Intel Xeon).", "PBEsol+U search for the lowest filling of the orbitals (30 atoms, 9 k-points, spin-polarised, light settings): 66 s on 4 vCPUs (Intel Xeon).", "Together these used 4.3 vCPU-hours."]}}